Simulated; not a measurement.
{"fragment": "HCO", "formula": "CHO", "face": "Ir(111)", "about": "Part of a network of reactions for the thermal atomic layer deposition of Ir on itself. The slab was cut from the crystal at rev-vdW-DF2's lattice (a = 3.859 Å), and is 11.1 Å thick, with its lowest 67% of atoms held. In rev-vdW-DF2's tests of this slab with Cl, CO and an adatom, a finer k-mesh than the energies' moved an energy of adsorption by up to 0.02 eV (1.0%), a wider cell (where the site was the same) by 0.05 eV (2.3%), and more held layers by 0.06 eV (2.9%), where the percentages are of those energies' mean size.", "method": "Plane-wave PAW DFT. rev-vdW-DF2 made the structures and vibrations, from starts that learned potentials proposed, and r²SCAN+rVV10, optB88-vdW and RPBE are single points on those structures. optB88-vdW is close kin to rev-vdW-DF2, so their agreement shows little, and RPBE has no dispersion, so it binds large fragments too weakly. A star marks what is adsorbed. Each fragment is alone in its cell on a clean face, where a film that grows is crowded and rough. Energies are electronic, with no zero-point energy unless they say so. The slab is Ir96, with its lowest 64 atoms held, in a cell of 1.03 nm² by 27.5 Å, with a dipole correction. Its k-mesh is 2×2 shifted for structures and 3×3 shifted for energies, which are extrapolated from a Gaussian smearing of 0.2 eV. Each energy had a search for lower electronic states. rev-vdW-DF2's also tested for a magnet, and the other methods have spin only where it found one. Free molecules and solids were relaxed in rev-vdW-DF2 too, in cells and meshes of their own, and each method has one cutoff for them and the slab. Atoms count as bonded within 1.22 times the sum of their covalent radii plus 0.1 Å, and hollows of different stacking aren't told apart. Wavenumbers are with the slab held still, so by the reduced mass the stretch of a bond to one of its atoms is too low, by up to about half where that atom is much the lighter.", "search": "The learned potential PET-MAD relaxed 40 starts, which were made by docking it at random sites. It then tried 16 changes to the lowest. Another learned potential relaxed 48 more starts. DFT relaxed 4 of the proposed structures.", "known_errors": ["Against 9 binding energies of H, O and small molecules on Ru, Rh and Ir, derived from measurements, the mean absolute error was 0.33 eV (29% of the mean size) in rev-vdW-DF2, 0.49 (43%) in r²SCAN+rVV10, 0.33 (29%) in optB88-vdW and 0.29 (25%) in RPBE. In rev-vdW-DF2, all of them were too strong. RPBE's error is mostly that of NH₃ and two alkanes, which it binds too weakly or not at all. In rev-vdW-DF2, 7 differences between them of over 0.2 eV (0.61 on average) were 25% off, and 100% had the right sign. So rev-vdW-DF2 missed our pass mark (0.2 eV and 25%, with differences under 50% off and 85% right in sign). Trends between faces are barely tested. No measured case had a halogen, a precursor or a large ligand, or was on Mo or a compound.", "A random 75 early fragments were searched again, about three times as hard and from another seed. In rev-vdW-DF2 that found a state over 0.1 eV lower (3% of a mean formation energy) in 6 of them, by at most 0.8 eV. The larger ones among them had had about 50 to 65 starts on PET-MAD, where later ones have 112."], "first_starts_that_became_something_else_on_PET-MAD": {"CO* + H*": 6}, "formation_energy_eV": {"reaction": "CH4(g) + H2O(g) → HCO* + 2.5 H2(g)", "rev-vdW-DF2": 1.14, "r²SCAN+rVV10": 1.19, "optB88-vdW": 1.09, "RPBE": 1.79, "range": "0.70 eV, 54% of their mean size (0.10 eV without RPBE)", "signs": "agree"}, "in_rev-vdW-DF2": {"bonded": "C to 1 Ir; O to 1 Ir", "bonds_to_the_slab_Å": {"C1–Ir(s)": [1.95], "O3–Ir(s)": [2.15]}, "own_bonds_Å": {"C1–H2": 1.11, "C1–O3": 1.26}, "bader_charge_e": -0.25, "bader_charges_e": {"C1": 0.67, "H2": 0.1, "O3": -1.02}, "work_function_eV": {"clean": 5.75, "with_it": 5.45}, "d_band_centre_of_the_bonded_atoms_when_clean_eV": -2.13, "largest_move_of_a_slab_atom_Å": 0.17, "wavenumbers_cm-1": "115 235 260 394 625 804 1210 1372 2911", "poses_and_their_eV_above_it_on_the_structures_mesh": [["C to 1 Ir; O to 1 Ir", 0.0], ["C to 2 Ir; O to 1 Ir", 0.09]], "structure_Å": "C1 0.00 0.00 1.96; H2 0.26 -0.54 2.89; O3 -0.61 1.10 2.10; Ir(s) 0.42 -0.66 0.17; Ir(s) -0.95 1.71 0.07"}, "run_times": ["a search for a fragment's poses with the learned potential PET-MAD (99 atoms): 181 s on 16 vCPUs (AMD EPYC).", "relaxations with a learned potential, and not DFT (99 atoms): 6 s on one shared H100.", "rev-vdW-DF2 relaxation of a slab, 5 runs (96 to 99 atoms): 58 to 160 s each on 16 vCPUs (AMD EPYC).", "rev-vdW-DF2 single point on a slab, with a search for lower electronic states, 4 runs (96 to 99 atoms): 30 to 457 s each on 16 vCPUs (AMD EPYC).", "r²SCAN+rVV10 single point on a slab, with a search for lower electronic states, 2 runs (96 to 99 atoms): 196 to 206 s each on 16 vCPUs (AMD EPYC).", "optB88-vdW single point on a slab, with a search for lower electronic states, 2 runs (96 to 99 atoms): 52 to 73 s each on 16 vCPUs (AMD EPYC).", "RPBE single point on a slab, with a search for lower electronic states, 2 runs (96 to 99 atoms): 39 to 47 s each on 16 vCPUs (AMD EPYC).", "rev-vdW-DF2 force constants of an adsorbate by finite differences in the DFT code (99 atoms): 366 s on 16 vCPUs (AMD EPYC)."]}